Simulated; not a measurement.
{"material": "amorphous Ti₃₁Hf₃₀Ta₂₆Nb₁₃ oxide", "family": "amorphous high-κ oxides", "design": {"base": "Hf", "second": "Nb", "second_percent": 13, "third": "Ta", "third_percent": 26, "fourth": "Ti", "fourth_percent": 31, "nitrogen": 0}, "nominal_atomic_percent": {"Hf": 9.39, "Nb": 4.07, "O": 68.7, "Ta": 8.14, "Ti": 9.7}, "method": "The learned potential PET-MAD-S 1.6 cooled 6 melts of about 99 atoms (starting temperature 4200 to 4500 K) at 93 to 98 K/ps, with its pressure corrected to DFT's, to 45% of their starting temperature, and then to 300 K in a few ps. r²SCAN+rVV10 then relaxed each glass's atoms and volume at 0 K. Springs kept the hot anions from pairing. So fast a quench leaves more disorder than a real glass has, and the composition may really crystallise or unmix. VASP then calculated the cells in r²SCAN+rVV10 at one k-point, without spin. A cell counts as relaxed if no force is over 0.15 eV/Å. A learned potential proposes how the ions follow a strain or a field, and directions in which it slides are pinned. That can leave one cell's modulus a fifth too high. The moduli are Voigt's averages, an upper bound. Neighbours are counted within 1.32 times the cation's usual distance to its three nearest anions, and their means are over the cations. The mean bond length averages each kind of bond's median. The formation energy is from the elements' crystals and molecules, whose runs had their own cutoff and k-meshes, with no correction. The electrons' responses are plain r²SCAN's. The spectrum is of independent electrons on a finer mesh, with the empty bands raised by HSE06's shift. Tauc's line is fitted where α is 30,000 to 200,000 per cm, and no gap is given where it ends well below the cells' lowest transitions. The index is at 633 nm, from ε∞ in a finite field, with that spectrum's dispersion.", "check_against_measurements": {"summary": "Against measurements on dense films and bulk glasses of oxides and oxynitrides, this method's mean error, and its root-mean-square error in a change, were: density 1% low and 5% (45 cases); Young's modulus 18% low and 21% (29 cases); index 1% high and 3% (34 cases); dielectric constant κ 3% low and 37% (76 cases); Tauc gap 13% low and 23% (31 cases, and 1 with no value). Over amorphous materials of all sorts, they were 1% high and 2% for 50 bond lengths, and 1% high and 13% for 53 coordination numbers. No formation energy or thermal conductivity was compared.", "properties": {"density": {"bar": "met", "least_change_taken_as_resolved": "12%"}, "Young's modulus": {"bar": "missed, with an error in a change of 21% (23% among films), against a bar of 11% and 64% for predicting no change", "least_change_taken_as_resolved": "26%"}, "refractive index": {"bar": "missed, with an error in a change of 4.1% among films, against a bar of 3.5% and 19% for predicting no change", "least_change_taken_as_resolved": "7%"}, "dielectric constant κ": {"bar": "missed, with an error in a change of 37% (45% among films), against a bar of 15% and 90% for predicting no change", "least_change_taken_as_resolved": "57%"}, "Tauc gap": {"bar": "missed, with an error in a change of 23%, against a bar of 9% and 39% for predicting no change", "least_change_taken_as_resolved": "26%"}, "mean bond length": {"bar": "missed, with an error in a change of 2.7% among films, against a bar of 2% and 22% for predicting no change", "least_change_taken_as_resolved": "4%"}, "mean coordination number": {"bar": "missed, with an error in a change of 13% (15% among films), against a bar of 10% and 69% for predicting no change", "least_change_taken_as_resolved": "17%"}}}, "density_g_per_cm3": {"mean": 6.644, "standard_error": 0.05, "cells": 6}, "youngs_modulus_gpa": {"mean": 107.871, "standard_error": 4.495, "cells": 6}, "refractive_index": {"mean": 2.197, "standard_error": 0.007, "cells": 4}, "static_dielectric_constant": {"mean": 20.888, "standard_error": 0.858, "cells": 4}, "tauc_gap_ev": {"mean": 4.35, "standard_error": 0.028, "cells": 4}, "mean_coordination": {"mean": 5.844, "standard_error": 0.054, "cells": 6}, "mean_bond_length_angstrom": {"mean": 2.003, "standard_error": 0.004, "cells": 6}, "formation_energy_ev_per_atom": {"mean": -3.273, "standard_error": 0.006, "cells": 6}, "reuss_lower_bound_on_youngs_modulus_gpa": 93.261, "neighbours": {"Hf": {"O": {"number": 6.446, "median_distance_angstrom": 2.111}}, "Nb": {"O": {"number": 5.833, "median_distance_angstrom": 1.984}}, "O": {"Hf": {"number": 0.885, "median_distance_angstrom": 2.111}, "Nb": {"number": 0.343, "median_distance_angstrom": 1.984}, "Ta": {"number": 0.669, "median_distance_angstrom": 1.961}, "Ti": {"number": 0.767, "median_distance_angstrom": 1.923}}, "Ta": {"O": {"number": 5.688, "median_distance_angstrom": 1.961}}, "Ti": {"O": {"number": 5.397, "median_distance_angstrom": 1.923}}}, "spectrum": {"note": "Near and below the gap it includes the defect states that so fast a quench leaves.", "photon_energy_ev": [3.4, 3.9, 4.4, 4.9, 5.4, 5.9, 6.4, 6.9, 7.4], "epsilon_2": [0.0, 0.0, 0.061, 0.858, 2.832, 4.359, 4.894, 5.273, 5.341]}, "notes_on_the_results": {"remarks": ["HSE06's highest filled and lowest empty levels at Γ, which may be a defect's, lie 4.17, 4.53, 4.34, 4.14 eV apart in the cells. It puts the six levels on each side of the gap 1.18 eV further apart, on average, than r²SCAN does.", "Tauc's line is fitted to the cells' mean r²SCAN spectrum of independent electrons, raised by that much, where α is 30,000 to 200,000 cm⁻¹. α first reaches 10,000 cm⁻¹ at 4.50 eV and 100,000 cm⁻¹ at 5.00 eV.", "The cells' own indices are 2.196, 2.181, 2.217, 2.194, and those cells' mean density is 6.680 g/cm³."]}, "run_times": ["melt and quench on the learned potential PET-MAD-S 1.6 (with VASP's single points, to correct its pressure), 6 runs (99 atoms): 5,917 to 11,341 s each on 4 vCPUs (AMD EPYC).", "r²SCAN+rVV10 relaxation in VASP, 6 runs (99 atoms): 304 to 10,693 s each on 16 vCPUs (AMD EPYC).", "r²SCAN response to a field in VASP, 4 runs (99 atoms): 1,748 to 4,800 s each on 16 vCPUs (AMD EPYC).", "r²SCAN response to a field in VASP (again, by damped steps, as the Born charges had missed their sum rule) (99 atoms): 1,864 s on 16 vCPUs (AMD EPYC).", "r²SCAN+rVV10 force constants in VASP, 4 runs (99 atoms): 412 to 811 s each on 16 vCPUs (AMD EPYC).", "r²SCAN+rVV10 elastic constants in VASP, 6 runs (99 atoms): 898 to 1,987 s each on 16 vCPUs (AMD EPYC, Intel Xeon).", "HSE06 levels in VASP, 4 runs (99 atoms): 227 to 367 s each on 16 vCPUs (AMD EPYC).", "r²SCAN optical spectrum in VASP, 4 runs (99 atoms): 661 to 1,165 s each on 16 vCPUs (AMD EPYC)."]}